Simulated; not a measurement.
{"subject": "Diffusion of Na along the (10-11)[1-210] symmetric tilt boundary of Ru (hcp)", "series": ["Solutes and the host's own atoms diffusing along the (10-11)[1-210] symmetric tilt boundary of Ru (hcp), in which the moving element changes", "Diffusion of Na along grain boundaries of Ru (hcp), in which the boundary changes", "Diffusion of Na along the (10-11)[1-210] symmetric tilt boundary of metals, in which the host changes"], "method": "Plane-wave PAW r²SCAN, at a cutoff of 450 eV, with no spin–orbit coupling, zero-point energy, tunnelling or entropy. The periodic cell has 140 sites and one defect, 8.3 Å from its images. Its size is fixed, as are the atoms at its second boundary, 14.4 Å away. The perfect crystal's cell has 96 sites, and meshes that are about as dense. A learned potential proposed the defect's forms and the hops between them, some of several atoms at once, within about 4.5 Å of the boundary. An optimiser of ours then relaxed on r²SCAN's forces the forms that might be lowest, and the forms and saddles of the lowest routes, aiming at 0.03 eV/Å, on 6 k-points and with a Gaussian smearing of 0.25 eV. Those runs had no spin. It passed by those of the host's hops that the potential, corrected by the case's DFT results, put about 0.3 eV or more under their route's top. Hops in which atoms pass from site to site in a ring round the cell were left out. Each relaxed hop was traced from end to end, in steps that move no atom by more than about 1 Å, so a short one may have no points but its ends and its top. No frequencies were calculated. Each energy is a single point on 29 k-points, with a search for lower electronic states, extrapolated from a smearing of 0.15 eV. There the program solves a few k-points and interpolates to the rest, and the search's trials take a coarser mesh. The other methods are such single points on r²SCAN's deciding structures, on 29 k-points, scaled to their own volume of Ru: PBEsol (360 eV, lengths × 0.9954) and RPBE (360 eV, lengths × 1.0116). Lengths, charges and moments are r²SCAN's. A route is a chain of hops that carries Na on without end, at least partly along the named direction, and its migration barrier is its highest point over that defect's lowest form. A guest and its vacancy or extra atom travel together, within about half the cell's width, so routes on which they part are left out. Each activation energy counts from the lowest state in its own cell, so where the boundary binds the mover it can have a higher one than the crystal and still carry more. An activation energy adds the cost of forming that defect from the lowest state of Na in the same cell, with the host's atoms taken from or given to the perfect crystal.", "known_errors": "In random cases without a gap, a second search, twice as hard and on another potential, changed the easiest direction's value by 0.03 eV on average (2% of the mean value), and by over 0.1 eV in 4 of 32, and the other direction's by 0.02 eV on average (1% of the mean value), and by over 0.1 eV in 3 of 32. In tests, mostly of metals' grain boundaries, a new search in a cell of about twice the area changed the easiest direction's value by 0.15 eV on average (8% of the mean value), and by over 0.1 eV in 7 of 12, and the other direction's by 0.13 eV on average (6% of the mean value), and by over 0.1 eV in 3 of 11. One ordered boundary or interface at 0 K isn't a real one, which is more disordered and has many routes.", "lab_check": "This sort missed its lab check, of activation energies in metals. Differences between guests in one metal were off by 0.41 eV, or 148% of their measured size. Differences between metals' self-diffusion were off by 0.50 eV, or 54% of their measured size. Most guests' measurements are of the triple product, which includes segregation, and were compared with the route's top over the guest in the perfect crystal. The median of three of our higher-energy boundaries stood for a polycrystal. Each was taken in its easiest direction, though a real polycrystal needs the harder ones too.", "clean_boundary": {"method": "r²SCAN", "crystal": "hcp", "disorientation_deg": 57.59, "energy_J_m2": 0.591, "excess_volume_A": 0.06, "work_of_separation_J_m2": 5.73, "roomiest_hole_radius_A": 1.89, "roomiest_hole_radius_in_the_bulk_A": 1.89, "repeat_in_coincidence_cells": 1, "found_by": "A search of 1,969 trials on interatomic potentials, ranked by the learned PET-MAD, varied the grains' slide, the boundary's number of atoms and its repeat, at the crystal's composition. r²SCAN relaxed the lowest candidates, and this is the lowest of those that ended soundly, or the simplest that ties with it."}, "in_the_perfect_crystal": [{"defect": "Na on a site", "searched": {"PET-MAD": {"starts": 5, "forms": 1}, "r²SCAN": {"forms": 1}}, "forms": [{"form": "A", "Na": {"neighbours_A": {"Ru": [2.7, 2.7, 2.7, 2.7, 2.7, 2.7, 2.75, 2.75, 2.75, 2.75, 2.75, 2.75]}, "next_atom_beyond_those_A": 3.76, "Voronoi_volume_A3": 14.3, "from_the_nearest_Ru_site_A": 0.0, "Bader_charge_e": 0.73}, "over_the_lowest_form_eV": {"r²SCAN": 0.0}}], "lowest_form_over_the_lowest_state_of_Na_here_eV": {"r²SCAN": 0.0, "PBEsol": 0.0, "RPBE": 0.0}}, {"defect": "Na in place of Ru, with one Ru vacancy", "searched": {"PET-MAD": {"starts": 40, "forms": 9, "paths": 30}, "r²SCAN": {"forms": 4, "paths": 3, "further_tops_looked_at": 2}}, "forms": [{"form": "A", "Na": {"neighbours_A": {"Ru": [2.62, 2.63, 2.65, 2.65, 2.76, 2.76, 2.78, 2.87, 2.88, 2.88, 2.88]}, "next_atom_beyond_those_A": 3.57, "Voronoi_volume_A3": 16.2, "from_the_nearest_Ru_site_A": 0.27, "Bader_charge_e": 0.74}, "emptiest_Ru_site_before_it_was_emptied": {"neighbours_A": {"Ru": [2.64, 2.64, 2.64, 2.64, 2.64, 2.64, 2.7, 2.7, 2.7, 2.7, 2.7, 2.7]}, "next_atom_beyond_those_A": 3.78, "Voronoi_volume_A3": 13.5}, "nearest_atom_to_that_site_now_A": 2.37, "Na_to_that_A": 2.37, "over_the_lowest_form_eV": {"r²SCAN": 0.0}}, {"form": "B", "Na": {"neighbours_A": {"Ru": [2.63, 2.64, 2.68, 2.69, 2.7, 2.7, 2.8, 2.8, 2.85, 2.85, 2.98]}, "next_atom_beyond_those_A": 3.57, "Voronoi_volume_A3": 16.1, "from_the_nearest_Ru_site_A": 0.24, "Bader_charge_e": 0.73}, "emptiest_Ru_site_before_it_was_emptied": {"neighbours_A": {"Ru": [2.64, 2.64, 2.64, 2.64, 2.64, 2.64, 2.7, 2.7, 2.7, 2.7, 2.7, 2.7]}, "next_atom_beyond_those_A": 3.78, "Voronoi_volume_A3": 13.5}, "nearest_atom_to_that_site_now_A": 2.46, "Na_to_that_A": 2.46, "over_the_lowest_form_eV": {"r²SCAN": 0.07}}], "lowest_form_over_the_lowest_state_of_Na_here_eV": {"r²SCAN": 2.37, "PBEsol": 2.56, "RPBE": 2.19}, "main_hops": [{"hop": 1, "between_forms": ["B", "B"], "atoms_that_move_A": [["Na", 2.23]], "Na_at_the_top": {"neighbours_A": {"Ru": [2.45, 2.48, 2.49, 2.57, 2.92, 2.92, 2.92, 2.92]}, "next_atom_beyond_those_A": 3.49, "Voronoi_volume_A3": 17.6, "Bader_charge_e": 0.74}, "top_over_its_two_ends_eV": {"r²SCAN": [0.42, 0.42]}, "top_over_the_lowest_form_eV": {"r²SCAN": 0.49}}, {"hop": 2, "between_forms": ["B", "B"], "atoms_that_move_A": [["Ru", 2.83]], "Ru_at_the_top": {"neighbours_A": {"Ru": [2.36, 2.47, 2.47, 2.81, 2.82, 2.82, 2.82], "Na": [2.54]}, "next_atom_beyond_those_A": 3.47, "Voronoi_volume_A3": 16.8, "Bader_charge_e": 0.01}, "top_over_its_two_ends_eV": {"r²SCAN": [2.17, 2.17]}, "top_over_the_lowest_form_eV": {"r²SCAN": 2.24}}, {"hop": 3, "between_forms": ["B", "one that isn't listed"], "atoms_that_move_A": [["Ru", 2.61]], "Ru_at_the_top": {"neighbours_A": {"Ru": [2.4, 2.44, 2.44, 2.53, 2.8, 2.8, 2.83, 2.83]}, "next_atom_beyond_those_A": 3.41, "Voronoi_volume_A3": 16.7, "Bader_charge_e": 0.04}, "top_over_the_lowest_form_eV": {"r²SCAN": 2.25}}], "lowest_route_in_any_direction": {"hops_in_a_repeat": 5, "repeat_A": 2.7, "highest_hop": 3, "migration_barrier_eV": {"r²SCAN": 2.25, "PBEsol": 2.35, "RPBE": 2.1}}}, {"defect": "Na as an interstitial, or on a site beside an interstitial Ru atom", "not_calculated": "The learned potential put this defect's forms, and any routes that it found, over 1 eV above another's."}], "at_the_boundary": [{"defect": "Na on a site", "searched": {"PET-MAD": {"starts": 22, "forms": 6}, "r²SCAN": {"forms": 1}}, "forms": [{"form": "A", "Na": {"height_A": 0.0, "neighbours_A": {"Ru": [2.65, 2.66, 2.66, 2.77, 2.77, 2.8, 2.8, 2.8, 2.8, 2.93, 2.93, 2.93, 2.93]}, "next_atom_beyond_those_A": 3.7, "Voronoi_volume_A3": 15.0, "from_the_nearest_Ru_site_A": 0.0, "Bader_charge_e": 0.74}, "over_the_lowest_form_eV": {"r²SCAN": 0.0}}], "lowest_form_over_the_lowest_state_of_Na_here_eV": {"r²SCAN": 0.0, "PBEsol": 0.0, "RPBE": 0.0}}, {"defect": "Na in place of Ru, with one Ru vacancy", "searched": {"PET-MAD": {"starts": 134, "forms": 104, "paths": 319}, "r²SCAN": {"forms": 13, "paths": 10, "further_tops_looked_at": 5}}, "forms": [{"form": "A", "Na": {"height_A": 1.79, "neighbours_A": {"Ru": [2.67, 2.67, 2.74, 2.74, 2.76, 2.78, 2.78, 3.01, 3.01, 3.03, 3.03, 3.34, 3.34]}, "next_atom_beyond_those_A": 3.76, "Voronoi_volume_A3": 17.2, "from_the_nearest_Ru_site_A": 0.5, "Bader_charge_e": 0.75}, "emptiest_Ru_site_before_it_was_emptied": {"height_A": 0.0, "neighbours_A": {"Ru": [2.53, 2.53, 2.61, 2.61, 2.61, 2.61, 2.62, 2.62, 2.62, 2.7, 2.7]}, "next_atom_beyond_those_A": 3.7, "Voronoi_volume_A3": 13.0}, "nearest_atom_to_that_site_now_A": 2.04, "Na_to_that_A": 2.04, "over_the_lowest_form_eV": {"r²SCAN": 0.0}}, {"form": "B", "Na": {"height_A": 2.22, "neighbours_A": {"Ru": [2.53, 2.6, 2.66, 2.69, 2.71, 2.83, 2.84, 2.96, 2.98, 3.06, 3.08]}, "next_atom_beyond_those_A": 3.32, "Voronoi_volume_A3": 16.7, "from_the_nearest_Ru_site_A": 0.35, "Bader_charge_e": 0.74}, "emptiest_Ru_site_before_it_was_emptied": {"height_A": 2.28, "neighbours_A": {"Ru": [2.53, 2.61, 2.63, 2.63, 2.68, 2.68, 2.68, 2.68, 2.7, 2.7, 2.89, 2.89]}, "next_atom_beyond_those_A": 3.7, "Voronoi_volume_A3": 13.7}, "nearest_atom_to_that_site_now_A": 2.36, "Na_to_that_A": 2.36, "over_the_lowest_form_eV": {"r²SCAN": 0.77}}, {"form": "C", "Na": {"height_A": 2.23, "neighbours_A": {"Ru": [2.53, 2.64, 2.67, 2.68, 2.75, 2.78, 2.78, 2.79, 2.79, 2.8, 2.92, 2.93]}, "next_atom_beyond_those_A": 3.65, "Voronoi_volume_A3": 14.7, "from_the_nearest_Ru_site_A": 0.08, "Bader_charge_e": 0.73}, "emptiest_Ru_site_before_it_was_emptied": {"height_A": 0.0, "neighbours_A": {"Ru": [2.53, 2.53, 2.61, 2.61, 2.61, 2.61, 2.62, 2.62, 2.62, 2.7, 2.7]}, "next_atom_beyond_those_A": 3.7, "Voronoi_volume_A3": 13.0}, "nearest_atom_to_that_site_now_A": 2.38, "Na_to_that_A": 3.69, "over_the_lowest_form_eV": {"r²SCAN": 0.81}}, {"form": "D", "Na": {"height_A": 0.09, "neighbours_A": {"Ru": [2.62, 2.66, 2.66, 2.75, 2.77, 2.77, 2.81, 2.85, 2.87, 2.89, 2.95, 2.99]}, "next_atom_beyond_those_A": 3.68, "Voronoi_volume_A3": 15.9, "from_the_nearest_Ru_site_A": 0.1, "Bader_charge_e": 0.74}, "emptiest_Ru_site_before_it_was_emptied": {"height_A": 2.28, "neighbours_A": {"Ru": [2.53, 2.61, 2.63, 2.63, 2.68, 2.68, 2.68, 2.68, 2.7, 2.7, 2.89, 2.89]}, "next_atom_beyond_those_A": 3.7, "Voronoi_volume_A3": 13.7}, "nearest_atom_to_that_site_now_A": 2.47, "Na_to_that_A": 2.79, "over_the_lowest_form_eV": {"r²SCAN": 1.01}}, {"form": "E", "Na": {"height_A": 2.12, "neighbours_A": {"Ru": [2.51, 2.61, 2.7, 2.72, 2.75, 2.8, 2.8, 2.86, 2.87, 2.87, 2.9]}, "next_atom_beyond_those_A": 3.52, "Voronoi_volume_A3": 16.0, "from_the_nearest_Ru_site_A": 0.2, "Bader_charge_e": 0.73}, "emptiest_Ru_site_before_it_was_emptied": {"height_A": 0.0, "neighbours_A": {"Ru": [2.62, 2.62, 2.62, 2.7, 2.7, 2.72, 2.72, 2.72, 2.72, 2.89, 2.89, 2.89, 2.89]}, "next_atom_beyond_those_A": 3.77, "Voronoi_volume_A3": 14.1}, "nearest_atom_to_that_site_now_A": 2.54, "Na_to_that_A": 2.69, "over_the_lowest_form_eV": {"r²SCAN": 1.33}}], "lowest_form_over_the_lowest_state_of_Na_here_eV": {"r²SCAN": 1.29, "PBEsol": 1.44, "RPBE": 1.18}, "main_hops": [{"hop": 1, "between_forms": ["B", "B"], "atoms_that_move_A": [["Na", 2.02]], "Na_at_the_top": {"height_A": 2.13, "neighbours_A": {"Ru": [2.48, 2.6, 2.62, 2.62, 2.75, 2.75, 2.85, 2.85]}, "next_atom_beyond_those_A": 3.48, "Voronoi_volume_A3": 17.8, "Bader_charge_e": 0.74}, "top_over_its_two_ends_eV": {"r²SCAN": [0.22, 0.22]}, "top_over_the_lowest_form_eV": {"r²SCAN": 0.98}}, {"hop": 2, "between_forms": ["D", "E"], "atoms_that_move_A": [["Na", 2.59]], "Na_at_the_top": {"height_A": 1.28, "neighbours_A": {"Ru": [2.42, 2.42, 2.48, 2.66, 2.88, 2.9, 2.92]}, "next_atom_beyond_those_A": 3.05, "Voronoi_volume_A3": 17.9, "Bader_charge_e": 0.74}, "top_over_its_two_ends_eV": {"r²SCAN": [0.87, 0.55]}, "top_over_the_lowest_form_eV": {"r²SCAN": 1.88}}, {"hop": 3, "between_forms": ["B", "C"], "atoms_that_move_A": [["Ru", 2.25]], "Ru_at_the_top": {"height_A": 1.03, "neighbours_A": {"Ru": [2.51, 2.52, 2.54, 2.6, 2.77, 2.87, 2.94, 2.96], "Na": [2.98]}, "next_atom_beyond_those_A": 3.24, "Voronoi_volume_A3": 16.9, "Bader_charge_e": -0.0, "moment_muB": 0.57}, "top_over_its_two_ends_eV": {"r²SCAN": [1.39, 1.35]}, "top_over_the_lowest_form_eV": {"r²SCAN": 2.16}}, {"hop": 4, "between_forms": ["C", "E"], "atoms_that_move_A": [["Ru", 2.51]], "Ru_at_the_top": {"height_A": 0.01, "neighbours_A": {"Ru": [2.37, 2.46, 2.46, 2.53]}, "next_atom_beyond_those_A": 2.87, "Voronoi_volume_A3": 17.2, "Bader_charge_e": 0.01}, "top_over_its_two_ends_eV": {"r²SCAN": [2.12, 1.6]}, "top_over_the_lowest_form_eV": {"r²SCAN": 2.93}}], "lowest_route_along_[1-210]": {"hops_in_a_repeat": 5, "repeat_A": {"[1-210]": 2.7, "[10-1-2]": 0.0}, "highest_hop": 3, "migration_barrier_eV": {"r²SCAN": 2.16, "PBEsol": 2.21, "RPBE": 2.02}}, "lowest_route_along_[10-1-2]": {"hops_in_a_repeat": 13, "repeat_A": {"[1-210]": 1.35, "[10-1-2]": 4.86}, "highest_hop": 4, "migration_barrier_eV": {"r²SCAN": 2.93, "PBEsol": 3.03, "RPBE": 2.75}}}, {"defect": "Na as an interstitial, or on a site beside an interstitial Ru atom", "not_calculated": "The learned potential put this defect's forms, and any routes that it found, over 1 eV above another's."}], "result": {"in the perfect crystal": {"carried_in_r²SCAN_by": "Na in place of Ru, with one Ru vacancy", "activation_energy_eV": {"r²SCAN": 4.62, "PBEsol": 4.91, "RPBE": 4.29}}, "along [1-210]": {"carried_in_r²SCAN_by": "Na in place of Ru, with one Ru vacancy", "activation_energy_eV": {"r²SCAN": 3.44, "PBEsol": 3.65, "RPBE": 3.21}}, "along [10-1-2]": {"carried_in_r²SCAN_by": "Na in place of Ru, with one Ru vacancy", "activation_energy_eV": {"r²SCAN": 4.22, "PBEsol": 4.47, "RPBE": 3.93}}, "segregation_energy_eV_negative_if_bound": {"r²SCAN": -0.48, "PBEsol": -0.48, "RPBE": -0.47}, "easiest_top_over_the_lowest_state_in_the_perfect_crystal_eV": {"r²SCAN": 2.96, "PBEsol": 3.17, "RPBE": 2.74}, "easiest_direction_less_the_perfect_crystal_eV": {"r²SCAN": -1.18, "PBEsol": -1.26, "RPBE": -1.08}, "agreement": "The methods agree on the sign. In r²SCAN, PBEsol and RPBE the activation energy is lower along the boundary. They span 0.18 eV, or 14% of the largest.", "with_the_segregation_energy_counted": {"about": "That difference plus the segregation energy is the change in the activation energy of the flux of Na, while it's dilute and in equilibrium with the perfect crystal. A strongly bound one soon fills its sites, and then gains less.", "easiest_direction_less_the_perfect_crystal_eV": {"r²SCAN": -1.66, "PBEsol": -1.74, "RPBE": -1.55}, "agreement": "The methods agree on the sign. In r²SCAN, PBEsol and RPBE that flux has a lower activation energy along the boundary. They span 0.19 eV, or 11% of the largest."}, "log10_rates": {"about": "The common logarithm of (kT/h) exp(−E/kT), per second, with that activation energy as E. The prefactor is assumed, and entropies and correlation are left out, so it may be off by a few powers of ten.", "at_100_C": {"easiest direction": {"r²SCAN": -33.6, "PBEsol": -36.4, "RPBE": -30.5, "spread": 5.9}, "perfect crystal": {"r²SCAN": -49.5, "PBEsol": -53.4, "RPBE": -45.1, "spread": 8.3}}, "at_400_C": {"easiest direction": {"r²SCAN": -12.6, "PBEsol": -14.2, "RPBE": -10.9, "spread": 3.3}, "perfect crystal": {"r²SCAN": -21.4, "PBEsol": -23.6, "RPBE": -19.0, "spread": 4.6}}}}, "structures": {"of": "Na in place of Ru, with one Ru vacancy, at the boundary, relaxed in r²SCAN", "cell_A": [[6.7603, -4.8633, 0.0], [6.7603, 4.8633, 0.0], [0.0, 0.0, 28.8611]], "boundary_at_z_A": 14.43, "symbols": "Ru Ru Ru Ru Ru Ru Ru Ru Ru Ru Ru Ru Ru Ru Ru Ru Ru Ru Ru Ru Ru Ru Ru Ru Ru Ru Ru Ru Ru Ru Ru Ru Ru Ru Ru Ru Ru Ru Ru Ru Ru Ru Ru Ru Ru Ru Ru Ru Ru Ru Ru Ru Ru Ru Ru Ru Ru Ru Ru Ru Ru Ru Ru Ru Ru Ru Ru Ru Ru Ru Ru Ru Ru Ru Ru Ru Ru Ru Ru Ru Ru Ru Ru Ru Ru Ru Ru Ru Ru Ru Ru Ru Ru Ru Ru Ru Ru Ru Ru Ru Ru Ru Ru Ru Ru Ru Ru Ru Ru Ru Ru Ru Ru Ru Ru Ru Ru Ru Ru Ru Ru Ru Ru Ru Ru Ru Ru Ru Ru Ru Ru Ru Ru Ru Ru Ru Ru Ru Na", "lowest_form_A": [[2.03, 2.2, 0.0], [0.68, 4.43, 0.0], [0.68, 0.77, 1.88], [0.68, 0.77, 26.98], [4.73, 2.2, 0.0], [3.38, 4.43, 0.0], [3.38, 0.77, 1.88], [3.38, 0.77, 26.98], [7.44, 2.2, 0.0], [6.08, 4.43, 0.0], [6.08, 0.77, 1.88], [6.08, 0.77, 26.98], [10.14, 2.2, 0.0], [8.79, 4.43, 0.0], [8.79, 0.77, 1.88], [8.79, 0.77, 26.98], [12.84, 2.2, 0.0], [11.49, 4.43, 0.0], [11.49, 0.77, 1.88], [11.49, 0.77, 26.98], [0.67, 3.34, 2.28], [2.03, 1.85, 3.98], [-0.68, 4.47, 4.3], [0.67, 2.97, 6.03], [2.03, 0.74, 6.36], [-0.68, 4.1, 8.07], [0.67, 1.86, 8.43], [2.02, 0.37, 10.13], [-0.67, 2.99, 10.46], [0.67, 4.16, 12.54], [-0.7, 2.73, 14.6], [0.67, 4.12, 16.32], [0.67, 1.52, 16.6], [-0.67, 3.0, 18.39], [2.02, 0.39, 18.72], [0.67, 1.87, 20.43], [-0.68, 4.12, 20.79], [2.03, 0.75, 22.49], [0.67, 3.0, 22.84], [-0.68, 4.48, 24.56], [2.03, 1.86, 24.88], [0.67, 3.35, 26.58], [3.38, 3.34, 2.28], [4.73, 1.85, 3.98], [2.03, 4.47, 4.3], [3.38, 2.98, 6.02], [4.73, 0.73, 6.37], [2.03, 4.1, 8.07], [3.38, 1.86, 8.42], [4.73, 0.37, 10.14], [2.01, 2.99, 10.46], [3.41, 1.48, 12.15], [3.35, 4.04, 12.55], [2.05, 2.73, 14.6], [3.34, 0.42, 14.4], [3.39, 4.12, 16.33], [3.36, 1.51, 16.69], [2.02, 3.0, 18.39], [4.74, 0.39, 18.72], [3.38, 1.88, 20.43], [2.03, 4.12, 20.79], [4.73, 0.75, 22.49], [3.38, 2.99, 22.84], [2.03, 4.48, 24.56], [4.73, 1.86, 24.88], [3.38, 3.35, 26.58], [6.08, 3.34, 2.28], [7.44, 1.85, 3.98], [4.73, 4.47, 4.3], [6.08, 2.98, 6.02], [7.43, 0.73, 6.38], [4.74, 4.11, 8.1], [6.08, 1.85, 8.42], [7.43, 0.34, 10.14], [4.75, 2.98, 10.48], [6.07, 1.46, 12.14], [6.07, 3.97, 12.56], [4.71, 2.67, 14.45], [6.05, 0.44, 14.44], [6.1, 4.12, 16.3], [6.08, 1.54, 16.71], [4.74, 3.03, 18.37], [7.43, 0.39, 18.73], [6.08, 1.89, 20.44], [4.73, 4.12, 20.78], [7.43, 0.75, 22.49], [6.08, 2.99, 22.84], [4.73, 4.48, 24.56], [7.44, 1.86, 24.88], [6.08, 3.35, 26.58], [8.79, 3.34, 2.28], [10.14, 1.85, 3.98], [7.44, 4.47, 4.3], [8.79, 2.98, 6.02], [10.14, 0.73, 6.37], [7.44, 4.09, 8.07], [8.78, 1.85, 8.42], [10.14, 0.37, 10.14], [7.43, 3.0, 10.47], [8.8, 1.46, 12.14], [8.8, 3.97, 12.56], [7.43, 2.68, 14.42], [8.81, 0.44, 14.44], [8.77, 4.12, 16.3], [8.78, 1.54, 16.71], [7.43, 3.01, 18.4], [10.13, 0.39, 18.72], [8.78, 1.89, 20.44], [7.43, 4.13, 20.79], [10.14, 0.75, 22.49], [8.79, 2.99, 22.84], [7.44, 4.48, 24.56], [10.14, 1.86, 24.88], [8.79, 3.35, 26.58], [11.49, 3.34, 2.28], [12.84, 1.85, 3.98], [10.14, 4.47, 4.3], [11.49, 2.98, 6.02], [12.84, 0.74, 6.36], [10.13, 4.11, 8.1], [11.49, 1.86, 8.42], [12.84, 0.37, 10.13], [10.12, 2.98, 10.48], [11.46, 1.48, 12.15], [11.52, 4.04, 12.55], [10.15, 2.67, 14.45], [11.53, 0.42, 14.4], [11.48, 4.12, 16.33], [11.5, 1.51, 16.69], [10.12, 3.03, 18.37], [12.84, 0.4, 18.72], [11.49, 1.88, 20.43], [10.14, 4.12, 20.78], [12.84, 0.75, 22.49], [11.49, 2.99, 22.84], [10.14, 4.48, 24.56], [12.84, 1.86, 24.88], [11.49, 3.35, 26.58], [0.67, 1.4, 12.64]], "top_of_the_easiest_route_A": [[2.03, 2.2, 0.0], [0.68, 4.43, 0.0], [0.68, 0.77, 1.88], [0.68, 0.77, 26.98], [4.73, 2.2, 0.0], [3.38, 4.43, 0.0], [3.38, 0.77, 1.88], [3.38, 0.77, 26.98], [7.44, 2.2, 0.0], [6.08, 4.43, 0.0], [6.08, 0.77, 1.88], [6.08, 0.77, 26.98], [10.14, 2.2, 0.0], [8.79, 4.43, 0.0], [8.79, 0.77, 1.88], [8.79, 0.77, 26.98], [12.84, 2.2, 0.0], [11.49, 4.43, 0.0], [11.49, 0.77, 1.88], [11.49, 0.77, 26.98], [0.67, 3.34, 2.28], [2.02, 1.84, 3.97], [-0.68, 4.46, 4.3], [0.67, 2.96, 6.02], [2.02, 0.74, 6.36], [-0.7, 4.1, 8.08], [0.66, 1.84, 8.42], [2.05, 0.32, 10.08], [-0.7, 2.99, 10.43], [0.67, 4.18, 12.54], [-0.66, 2.7, 14.57], [0.78, 0.41, 14.43], [0.66, 4.15, 16.35], [0.69, 1.54, 16.71], [-0.69, 3.04, 18.38], [2.04, 0.41, 18.74], [0.68, 1.89, 20.44], [-0.67, 4.13, 20.78], [2.03, 0.76, 22.5], [0.68, 3.0, 22.84], [-0.67, 4.48, 24.56], [2.03, 1.86, 24.88], [0.68, 3.35, 26.58], [3.38, 3.34, 2.28], [4.73, 1.85, 3.97], [2.02, 4.46, 4.3], [3.38, 2.97, 6.02], [4.73, 0.73, 6.36], [2.02, 4.09, 8.05], [3.38, 1.85, 8.41], [4.71, 0.36, 10.13], [2.05, 3.02, 10.37], [3.33, 3.81, 12.6], [2.03, 2.76, 14.62], [3.47, 0.96, 13.4], [3.4, 4.14, 16.35], [3.39, 1.52, 16.59], [2.04, 3.01, 18.39], [4.73, 0.4, 18.73], [3.38, 1.89, 20.44], [2.03, 4.13, 20.79], [4.74, 0.76, 22.5], [3.38, 3.0, 22.84], [2.03, 4.48, 24.56], [4.73, 1.86, 24.89], [3.38, 3.35, 26.58], [6.08, 3.34, 2.28], [7.44, 1.85, 3.98], [4.73, 4.46, 4.3], [6.08, 2.97, 6.02], [7.42, 0.72, 6.37], [4.74, 4.1, 8.09], [6.08, 1.84, 8.42], [7.42, 0.35, 10.14], [4.69, 2.95, 10.49], [6.01, 1.46, 12.15], [6.08, 4.0, 12.58], [4.75, 2.78, 14.56], [5.99, 0.42, 14.42], [6.12, 4.16, 16.34], [6.08, 1.54, 16.7], [4.73, 3.0, 18.39], [7.44, 0.41, 18.73], [6.09, 1.89, 20.44], [4.74, 4.13, 20.79], [7.44, 0.76, 22.49], [6.09, 3.0, 22.84], [4.73, 4.48, 24.56], [7.44, 1.86, 24.88], [6.08, 3.35, 26.58], [8.79, 3.34, 2.28], [10.14, 1.85, 3.98], [7.43, 4.46, 4.3], [8.78, 2.97, 6.01], [10.14, 0.72, 6.37], [7.44, 4.08, 8.1], [8.78, 1.84, 8.42], [10.14, 0.34, 10.15], [7.44, 2.97, 10.49], [8.8, 1.44, 12.14], [8.75, 3.93, 12.56], [7.43, 2.65, 14.45], [8.8, 0.44, 14.43], [8.79, 4.12, 16.33], [8.8, 1.54, 16.72], [7.46, 3.04, 18.39], [10.14, 0.4, 18.74], [8.79, 1.89, 20.45], [7.44, 4.13, 20.78], [10.14, 0.76, 22.49], [8.79, 3.0, 22.85], [7.44, 4.48, 24.56], [10.14, 1.86, 24.88], [8.79, 3.35, 26.58], [11.49, 3.34, 2.28], [12.84, 1.84, 3.98], [10.14, 4.46, 4.3], [11.49, 2.97, 6.01], [12.84, 0.73, 6.36], [10.13, 4.09, 8.07], [11.48, 1.84, 8.41], [12.82, 0.32, 10.1], [10.14, 2.97, 10.47], [11.45, 1.4, 12.12], [11.59, 3.89, 12.54], [10.16, 2.7, 14.42], [11.52, 0.45, 14.4], [11.48, 4.12, 16.33], [11.5, 1.54, 16.7], [10.14, 3.02, 18.41], [12.84, 0.41, 18.74], [11.49, 1.89, 20.45], [10.14, 4.14, 20.8], [12.85, 0.76, 22.49], [11.5, 3.0, 22.85], [10.14, 4.48, 24.56], [12.84, 1.86, 24.88], [11.49, 3.35, 26.58], [0.82, 1.56, 12.19]]}, "run_times": ["search for forms and paths on the learned potential PET-MAD, 14 runs (95 to 140 atoms): 2 to 2,057 s each on 8 vCPUs (AMD EPYC, Intel Xeon).", "search for forms and paths on the learned potential PET-MAD, 2 runs (139 to 141 atoms): 1,132 to 2,979 s each on 16 vCPUs (AMD EPYC, Intel Xeon).", "force constants on the learned potential PET-MAD, from which DFT's optimiser starts, 8 runs (139 to 140 atoms): 48 to 158 s each on 8 vCPUs (AMD EPYC, Intel Xeon).", "r²SCAN relaxations of forms, paths and saddles in the DFT code, 9 runs (139 to 140 atoms): 15 to 78 s each on one H100.", "r²SCAN single point, with a search for lower electronic states, in the DFT code, 10 runs (139 to 140 atoms): 47 to 70 s each on one H100.", "PBEsol stresses of the perfect crystal, for its lattice, in the DFT code (2 atoms): 13 s on 16 vCPUs (AMD EPYC).", "PBEsol single point, with a search for lower electronic states, in the DFT code, 4 runs (139 to 140 atoms): 23 to 26 s each on one H100.", "RPBE stresses of the perfect crystal, for its lattice, in the DFT code (2 atoms): 13 s on 16 vCPUs (AMD EPYC).", "RPBE single point, with a search for lower electronic states, in the DFT code, 4 runs (139 to 140 atoms): 24 to 29 s each on one H100.", "r²SCAN single point, with a search for lower electronic states, in the DFT code (140 atoms): 725 s on 16 vCPUs (AMD EPYC).", "PBEsol single point, with a search for lower electronic states, in the DFT code (140 atoms): 348 s on 16 vCPUs (AMD EPYC).", "RPBE single point, with a search for lower electronic states, in the DFT code (140 atoms): 343 s on 16 vCPUs (AMD EPYC).", "r²SCAN relaxations of forms, paths and saddles in the DFT code, 9 runs (95 to 96 atoms): 257 to 1,494 s each on 8 vCPUs (AMD EPYC 9755).", "r²SCAN single point, with a search for lower electronic states, in the DFT code, 7 runs (95 to 96 atoms): 676 to 1,155 s each on 8 vCPUs (AMD EPYC, AMD EPYC 9755).", "PBEsol single point, with a search for lower electronic states, in the DFT code, 5 runs (95 to 96 atoms): 238 to 473 s each on 8 vCPUs (AMD EPYC, AMD EPYC 9755).", "RPBE single point, with a search for lower electronic states, in the DFT code, 5 runs (95 to 96 atoms): 251 to 651 s each on 8 vCPUs (AMD EPYC, AMD EPYC 9755)."]}